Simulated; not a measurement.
{"formula": "Ba3CeRu2O9", "space_group": "P6_3/mmc", "property": "Mössbauer parameters", "of": {"nucleus": "99Ru"}, "method": {"name": "r²SCAN", "program": "dft", "known_error": "In our tests its isomer shifts missed 11 measured ones by 0.06 mm/s on average, of a range of 1.9."}, "notes": ["The parameters are for atoms at rest. Velocities are for the γ ray of 89.4 keV. The coupling is eQVzz, for the excited level's tabulated quadrupole moment Q of +231 mb (Stone, IAEA, INDC(NDS)-0833, 2021).", "The hyperfine field rests on the calculated magnetic order, leaves out its orbital and dipolar parts, which can be as large, and isn't given as a value. In our tests on two oxides, with parallel spins, it was 0.9 and 2.9 times the measured one.", "The isomer shift is against Ru metal, from the density at the nucleus by a straight line that is fitted to the measured shifts of 11 sites. Four of those are complex ions, which we calculated in salts of our own choice. We haven't compared this nucleus's calculated couplings with measured ones.", "Spin–orbit coupling is left out, which can move the gradients at and beside Ce. In our tests it moved some heavy elements' by next to nothing, and Bi's in Bi₂Se₃ by over half.", "The gradients are those of the magnetic state, whose order, uneven filling of the orbitals or slight distortion can give a site a gradient or an asymmetry that the structure's symmetry forbids.", "The gradient at Ru depends on how its open d shell is filled, which spin–orbit coupling, left out here, can change. In our tests on four salts of Fe with nearly degenerate d orbitals, the splittings were mostly 1.6 to 3 times too large.", "Where the asymmetry is near 1, the signs and Vzz's axis say little.", "A range runs over a site's atoms, which the magnetic state makes differ.", "The remaining notes are on the crystal's structure and ground state.", "r²SCAN can choose the wrong magnetic order, or give one to a crystal that really has none."], "caution": "The crystal's structure or ground state is in some doubt; see the notes after the results.", "structure": {"cell": {"a": 5.907, "c": 14.654}, "sites": [["Ba", "2b", 0, 0, 0.25], ["Ba", "4f", "1/3", "2/3", 0.1002], ["Ce", "2a", 0, 0, 0], ["Ru", "4f", "1/3", "2/3", 0.6658], ["O", "6h", 0.5096, 0.0192, 0.25], ["O", "12k", 0.1756, 0.3512, 0.5886]], "relaxed_in": "r²SCAN", "starting_structure": "a measured one from the Crystallography Open Database"}, "values": {"sites": {"Ru": {"isomer_shift_mm_per_s": -0.2, "quadrupole_coupling_mm_per_s": {"from": 1.24, "to": 1.4}, "Vzz_1e21_V_per_m2": {"from": 16.0, "to": 18.1}, "asymmetry": {"from": 0.22, "to": 0.82}, "contact_hyperfine_field_T": null}}}, "ground_state": {"method": "r²SCAN", "program": "dft", "energy_above_hull_meV_per_atom": 0, "magnetic_order": "antiferromagnetic"}, "notes_on_the_results": {"notes": ["At Ru the calculation gives a contact hyperfine field of size 23.0 T.", "By Löwdin's projections, Ru's d orbitals hold 6.26 electrons, and dxy + dx²−y² − (dxz + dyz)/2 − dz² is +0.52, with z along the axis of Vzz. These counts move charge from anions to cations, so they compare only between sites with like neighbours, and to about 0.03 electron. A positive imbalance makes Vzz more positive, but uneven p orbitals, which aren't counted, often outweigh it.", "The remaining notes are on the crystal's structure and ground state.", "A distortion to a lower symmetry shifts atoms by up to 0.05 Å, which is averaged out in the structure that is given.", "Without a U, the gap in r²SCAN of a compound with moments on an open d shell can be several times too narrow.", "The ground state leaves out spin–orbit coupling, which is strong on Ru, and can change or remove the moments, and with them the order and any gap."]}, "run_times": {"this_property": ["r²SCAN single point with electric field gradients (60 atoms, 48 k-points, spin-polarised): 4.8 min on 16 vCPUs (AMD EPYC).", "r²SCAN single point (60 atoms, 48 k-points, spin-polarised): 7.5 min on 16 vCPUs (AMD EPYC).", "Together these used 3.3 vCPU-hours."]}}